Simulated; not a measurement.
{"formula": "Ca2Pt2Ag", "space_group": "C2/c", "property": "relaxed structure and formation energy", "method": {"name": "r²SCAN", "program": "our DFT code", "known_error": "On alloys and other crystals with few anions or none in our tests, it missed measured formation enthalpies by 0.05 eV per atom and volumes by 1.5% on average. Its competing phases and elements may have used any of our builds. Put on one zero, their energies agreed within 0.13 meV per atom in nine of ten, but about one magnetic run in fifty ended in another state."}, "notes": ["A learned potential took the relaxation's first steps, and DFT finished it. No distortion of lower symmetry was looked for, except any that an order of spins or orbitals brings, so the crystal may be unstable against one.", "The values with spin–orbit coupling rest on a further run, with no atom moved. All the others leave it out. In our tests on six compounds, our DFT code and VASP differed by 0.01 eV per atom on average in the coupling's effect on the formation energy.", "The hull is built from a list of measured and predicted phases of these elements, in the same method. Most of those were relaxed by a learned potential and then loosely by DFT, which in a few left the potential's cell as it was.", "In our tests the cohesive energies of 22 transition metals missed by 0.4 eV per atom on average, and a compound carries its elements' errors in proportion.", "The states at the Fermi level are averaged over about 0.1 eV.", "The formation energy is relative to fcc Ca, fcc Pt and fcc Ag."], "structure": {"cell": {"a": 9.836, "b": 5.504, "c": 8.263, "beta": 106.1}, "sites": [["Ca", "8f", 0.1507, 0.1472, 0.1514], ["Pt", "8f", 0.1329, 0.3618, 0.5044], ["Ag", "4e", 0, 0.6748, 0.25]], "relaxed_in": "r²SCAN", "before_relaxation": {"source": "a calculated one from the Open Quantum Materials Database", "space_group": "C2/c", "cell": {"a": 9.94, "b": 5.533, "c": 8.297, "beta": 106.14}, "sites": [["Ca", "8f", 0.1506, 0.1487, 0.1514], ["Pt", "8f", 0.1333, 0.3605, 0.5035], ["Ag", "4e", 0, 0.6783, 0.25]]}}, "values": {"formation_energy_eV_per_atom": -0.79, "energy_above_hull_meV_per_atom": 30, "cohesive_energy_eV_per_atom": 4.47, "band_gap_eV": 0.0, "states_at_fermi_level_per_eV_per_atom": 0.29, "unenhanced_sommerfeld_coefficient_mJ_per_K2_per_mol_of_atoms": 0.68, "density_g_per_cm3": 8.94, "volume_Å3_per_atom": 21.49, "magnetic_order": "none", "formation_energy_with_spin_orbit_eV_per_atom": -0.755, "band_gap_with_spin_orbit_eV": 0.0, "states_at_fermi_level_with_spin_orbit_per_eV_per_atom": 0.32, "dimensions_of_bonding": 3, "is_polar": false, "nearest_neighbours_Å": {"Pt–Pt": 2.63, "Pt–Ag": 2.71, "Ca–Pt": 2.95}, "neighbours": {"Ca": "6 Pt at 2.95 to 3.20 Å, 4 Ag at 3.21 to 3.46 Å and 5 Ca at 3.50 to 3.76 Å", "Pt": "2 Pt at 2.63 and 3.01 Å, 2 Ag at 2.71 and 2.75 Å and 6 Ca at 2.95 to 3.20 Å", "Ag": "4 Pt (2 at 2.71 and 2 at 2.75 Å) and 8 Ca at 3.21 to 3.46 Å [distorted icosahedron]"}, "lowest_mixture_of_other_formulas": [{"formula": "CaPt", "space_group": "P6_3/mmc", "share_of_atoms": 0.457, "formation_energy_eV_per_atom": -0.971, "structure_is_by_analogy": true}, {"formula": "Ca2Pt3", "space_group": "Immm", "share_of_atoms": 0.286, "formation_energy_eV_per_atom": -1.006, "structure_is_from": "Alexandria"}, {"formula": "Ca2Ag7", "space_group": "Cmcm", "share_of_atoms": 0.257, "formation_energy_eV_per_atom": -0.218, "structure_is_from": "the Materials Project"}], "energy_above_that_mixture_meV_per_atom": -2}, "notes_on_the_results": {"notes": ["The crystal lies 30 meV per atom above another structure of this formula, one built by analogy with a form of Ca₂Pd₂Ag, in space group Immm. That structure has a formation energy of −0.820 eV per atom and 21.6 Å³ per atom, and is listed with 5 atoms in its primitive cell. On its own mesh of k-points, that structure's gap is zero in r²SCAN.", "No lower state came from starting with parallel spins.", "Its electrons could fill whole bands, but these overlap the next by at least 1.73 eV."]}, "run_times": {"relaxation_and_ground_state": ["The learned potential PET-MAD, first guess at the structure, which DFT may not use (10 atoms): 10 s on 4 vCPUs (AMD EPYC).", "Our DFT code, r²SCAN single point, 2 runs (10 atoms): 15 s (48 k-points, spin-polarised) and 15 s (192 k-points, light settings) on 4 vCPUs (AMD EPYC).", "Our DFT code, r²SCAN single point, 3 runs (10 atoms): from 9 s (192 k-points, spin-polarised, light settings) to 13 s (405 k-points) on 16 vCPUs (AMD EPYC), summing to 34 s.", "Our DFT code, r²SCAN relaxation (10 atoms, 192 k-points, 5 steps): 16 s on 16 vCPUs (AMD EPYC).", "Our DFT code, r²SCAN single point with band energies (10 atoms, 240 k-points, bands at 297 k-points): 21 s on 16 vCPUs (AMD EPYC).", "Our DFT code, r²SCAN single point with density of states (10 atoms, 98 k-points, 784-point k-mesh for the density of states): 15 s on 16 vCPUs (Intel Xeon).", "Our DFT code, r²SCAN+SOC single point with density of states (10 atoms, 98 k-points, 784-point k-mesh for the density of states): 69 s on 16 vCPUs (AMD EPYC).", "Together these used 44 vCPU-minutes."]}}